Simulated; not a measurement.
{"formula": "Na3Ag5F8", "space_group": "R-3m", "property": "Bader charges", "method": {"name": "r²SCAN, with Bader's analysis of the density", "program": "our DFT code", "known_error": "In our tests on over 100 crystals, our DFT code's and VASP's mean charges of an element differed by 0.01 e in the median, and by about 0.3 e at most, in perchlorates, where our DFT code's match a calculation with all the electrons."}, "notes": ["A Bader charge is not an oxidation state: in a salt it's usually smaller, and in an alloy it also counts how the atoms share the space.", "Our own script averages the atoms' charges, and gives any maximum of the density on a bond between two like atoms of a non-metal or metalloid to those atoms.", "The remaining notes are on the crystal's structure and ground state.", "r²SCAN puts Cu's and Ag's filled d levels too high, so such a compound's gap is typically 1 to 2 eV too narrow, and can close."], "values": {"mean_charges_e": {"Na": 0.9, "Ag": 0.73, "F": -0.79}, "mean_basin_volumes_Å3": {"Na": 7.8, "Ag": 18.0, "F": 13.5}}, "structure": {"cell": {"a": 6.643, "c": 17.372}, "sites": [["Na", "9d", 0.5, 0, 0.5], ["Ag", "3a", 0, 0, 0], ["Ag", "3b", 0, 0, 0.5], ["Ag", "9e", 0.5, 0, 0], ["F", "6c", 0, 0, 0.2419], ["F", "18h", 0.1593, 0.8407, 0.0907]], "relaxed_in": "r²SCAN", "starting_structure": "a calculated one from the Alexandria database"}, "ground_state": {"method": "r²SCAN", "program": "our DFT code", "energy_above_hull_meV_per_atom": 20, "magnetic_order": "none"}, "run_times": {"this_property": ["Our DFT code, r²SCAN single point with Bader charges (16 atoms, 6×6×6 k-mesh): 19 s on 4 vCPUs (Intel Xeon)."]}}